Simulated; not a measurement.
{"formula": "Hf3Rh2IrGa3", "space_group": "P-62m", "property": "Mössbauer parameters", "of": {"nucleus": "193Ir"}, "method": {"name": "r²SCAN", "program": "dft", "known_error": "These runs use the DFT code's usual PAW data, as the ground state did."}, "notes": ["The hyperfine field rests on the calculated magnetic order, leaves out its orbital and dipolar parts, which can be as large, and isn't given as a value. It has hardly been tested at this nucleus, and may be several times off.", "Spin–orbit coupling is left out, which can move the gradients at and beside Hf and Ir. In our tests it moved some heavy elements' by next to nothing, and Bi's in Bi₂Se₃ by over half.", "The gradients are those of the magnetic state, whose order, uneven filling of the orbitals or slight distortion can give a site a gradient or an asymmetry that the structure's symmetry forbids.", "The line was fitted to shifts from −2.26 to +0.26 mm/s, so one outside that range may be further off."], "caution": "The crystal's structure or ground state is in some doubt; see the notes after the results.", "values": {"sites": {"Ir": {"isomer_shift_mm_per_s": 0.3, "quadrupole_splitting_mm_per_s": 6.86, "Vzz_1e21_V_per_m2": 44.5, "asymmetry": 0.0, "Vzz_axis": "along c", "contact_hyperfine_field_T": null}}}, "structure": {"cell": {"a": 7.302, "c": 3.23}, "sites": [["Hf", "3f", 0.3868, 0, 0], ["Rh", "2d", "1/3", "2/3", 0.5], ["Ir", "1a", 0, 0, 0], ["Ga", "3g", 0.7211, 0, 0.5]], "relaxed_in": "r²SCAN", "starting_structure": "a calculated one from the Open Quantum Materials Database"}, "ground_state": {"method": "r²SCAN", "program": "dft", "energy_above_hull_meV_per_atom": 33, "magnetic_order": "antiferromagnetic", "kind_of_order_is_decided_in_this_method": false}, "notes_on_the_results": {"notes": ["The parameters are for atoms at rest. Velocities are for the γ ray of 73 keV. The splitting has the sign of eQVzz, for the ground level's tabulated quadrupole moment Q of +751 mb (Stone, IAEA, INDC(NDS)-0833, 2021).", "At Ir the calculation gives a contact hyperfine field of size 55.9 T.", "By Löwdin's projections in the DFT code, Ir's d orbitals hold 7.98 electrons, and dxy + dx²−y² − (dxz + dyz)/2 − dz² is +0.12, with z along the axis of Vzz. These counts move charge from anions to cations, so they compare only between sites with like neighbours, and to about 0.03 electron. A positive imbalance makes Vzz more positive, but uneven p orbitals, which aren't counted, often outweigh it.", "The isomer shift is against Ir metal, from the density at the nucleus by a straight line that is fitted to the measured shifts of 7 sites. So few sites make the known error itself unsure, and five of them are complex ions, which we calculated in salts of our own choice.", "The remaining notes are on the crystal's structure and ground state.", "The magnetic order is undecided, since the lowest states are too close to rank with confidence. DFT often gives a metal weak moments that the real one lacks, so this one's may not be real."]}, "run_times": {"this_property": ["r²SCAN single point with electric field gradients (18 atoms, 640 k-points, spin-polarised): 5.1 min on 16 vCPUs (Intel Xeon).", "r²SCAN single point with electric field gradients on a coarser k-mesh as a check (18 atoms, 300 k-points, spin-polarised): 2.0 min on 16 vCPUs (Intel Xeon).", "r²SCAN single point (18 atoms, 360 k-points, spin-polarised): 2.4 min on 16 vCPUs (AMD EPYC).", "Together these used 2.5 vCPU-hours."]}}